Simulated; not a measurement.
{"formula": "CaHfO3", "space_group": "R-3", "property": "Bader charges", "method": {"name": "r²SCAN, with Bader's analysis of the density", "program": "our DFT code", "known_error": "In our tests on over 100 crystals, our DFT code's and VASP's mean charges of an element differed by 0.01 e in the median, and by about 0.3 e at most, in perchlorates, where our DFT code's match a calculation with all the electrons."}, "notes": ["A Bader charge is not an oxidation state: in a salt it's usually smaller, and in an alloy it also counts how the atoms share the space.", "Our own script averages the atoms' charges, and gives any maximum of the density on a bond between two like atoms of a non-metal or metalloid to those atoms.", "The values leave out spin–orbit coupling.", "The remaining notes are on the crystal's structure and ground state.", "The gap in r²SCAN is typically 20 to 30% too narrow, by our tests."], "caution": "The crystal's structure or ground state is in some doubt; see the notes after the results.", "structure": {"cell": {"a": 5.541, "c": 15.222}, "sites": [["Ca", "6c", 0, 0, 0.1382], ["Hf", "6c", 0, 0, 0.3495], ["O", "18f", 0.0204, 0.3912, 0.9235]], "relaxed_in": "r²SCAN", "starting_structure": "a calculated one from the Open Quantum Materials Database"}, "values": {"mean_charges_e": {"Ca": 1.6, "Hf": 2.66, "O": -1.42}, "mean_basin_volumes_Å3": {"Ca": 11.9, "Hf": 10.2, "O": 15.1}}, "ground_state": {"method": "r²SCAN", "program": "our DFT code", "energy_above_hull_meV_per_atom": 31, "magnetic_order": "none"}, "notes_on_the_results": {"notes": ["The remaining notes are on the crystal's structure and ground state.", "The crystal lies 31 meV per atom above another structure of this formula, one from the Materials Project in space group Pnma."]}, "run_times": {"this_property": ["Our DFT code, r²SCAN single point with Bader charges (10 atoms, 320 k-points): 13 s on 4 vCPUs (AMD EPYC)."]}}